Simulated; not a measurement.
{"material": "amorphous SiO₂/largely crystalline HfO₂ with an oxide layer of 75% Th and 25% Ge", "family": "dipole layers between amorphous silica and largely crystalline hafnia", "design": {"dopant": "Ge", "codopant": "Th", "share": 75}, "added_cations_1e14_per_cm2": {"Ge": 1.81, "Th": 5.44}, "method": "Learned potentials made this structure. NEP89 quenched the two films, and PET-MAD relaxed them, and then, with every mass set to 25 u, melted the middle of the stack at 5000 K, held it at 3200 K for 4.5 ps, cooled it to 1400 K in 9 ps and then to 100 K, and relaxed it. r²SCAN at 500 eV (PAW, Γ point, dipole correction) then relaxed it for up to 12 steps, towards 0.12 eV/Å. Atoms tagged 0 stayed where the potentials put them, and those tagged 2 moved as one body. The undoped stacks' and crystalline oxides' values were calculated beforehand in the DFT code, with the same PAW files. A threshold shift is the vacuum step of a blank, which is the same stack with a layer of HfO₂, less this stack's.", "check_against_measurements": "This method missed its check: for six elements, differences between mean shifts were 0.32 V off, where 0.25 was allowed and predicting no change gives 0.44. That supports a large change's direction, and not its size. The other quantities are unchecked. No measured shift was compared for Ge. No measured shift was compared for Th.", "limits": "There is no silicon channel, gate metal or fixed charge, and the layer was put at the interface by hand. The potentials have no explicit long-range electrostatics. PET-MAD's energies favour large dipoles more than r²SCAN's do, so it probably exaggerates differences between layers. The slab's free faces can set its gap. The melt's height is fixed by an assumed volume for each oxide, which the added thickness mostly repeats.", "note": "This is one small glass. Its step scatters from glass to glass by 0.6 to 1.2 V, depending on the layer, so only the mean of many is a prediction. A state's shares are as the DFT code divides it among the atoms, and another division would give other shares.", "zero_of_the_shifts": "The blank only adds HfO₂ to HfO₂, which should shift nothing, yet its vacuum step lies 0.26 ± 0.05 V from that of the stack with no layer, for an unknown cause. So the zero of these shifts is unsure by about that much, and those from the blank were mostly more negative than the measured ones.", "threshold_shift_of_all_cells_V": {"mean": -0.305, "standard_error": 0.062, "cells": 126, "mean_from_the_stack_with_no_layer": -0.036}, "r2SCAN": {"vacuum_step_hafnia_less_silica_eV": -1.483, "slab_gap_eV": 4.26, "highest_filled_state_shares": {"O": 0.93, "Si": 0.0, "Hf": 0.02, "Th": 0.04, "Ge": 0.0}, "lowest_empty_state_shares": {"O": 0.42, "Si": 0.0, "Hf": 0.55, "Th": 0.04, "Ge": 0.0}, "threshold_shift_V": 0.131, "largest_force_left_eV_per_angstrom": 0.528, "dopants": {"Ge": {"effective_coordination_number": 4.53, "oxygen_bond_angstrom": 1.815, "share_of_its_oxygens_on_Si": 0.0, "share_of_its_oxygens_on_Hf": 0.62}, "Th": {"effective_coordination_number": 5.53, "oxygen_bond_angstrom": 2.345, "share_of_its_oxygens_on_Si": 0.26, "share_of_its_oxygens_on_Hf": 0.61}}, "Si_O_Si_bridges": 45, "oxygens_on_one_Si": 6, "O_O_bonds": 0}, "structure_from_the_learned_potentials": {"cell_angstrom": [10.5, 10.5, 29.0], "elements": "O O O O Si O O Si O Si O Si O O O O O Si Si O O Si Si Si O Si O O O Si O O O Si Si O O O Si O Si O O Si O Si O O Si O O O O O Si O O O O O O Si O Si Si O O O Si O O Si O O Hf O O O O O Hf O Hf Hf O O O Hf Hf O Hf Hf O O Hf Hf O O O O O O O O O Hf O O Hf Hf O O O O O O O Hf O O O Hf Hf Hf O Hf Hf O O O Hf O O O Hf O O O Hf O Hf O Hf O O O Th Ge O Th O O O O O Ge O O Th O Th O O Th O O O Th", "tags": "111010101100111010101010011111110101000001110000000000011001110011110001112212122212112122222111111122121221212212112121112111222212211221112122111111111111111111111111", "positions_angstrom": [[0.46, 1.675, 14.213], [7.753, 8.089, 9.678], [1.206, 0.633, 11.849], [5.884, 2.443, 5.302], [0.378, 0.272, 10.486], [0.564, 1.267, 5.217], [7.324, 1.731, 12.083], [8.22, 1.629, 8.102], [8.734, 6.018, 9.295], [4.23, 5.094, 10.088], [4.979, 0.571, 7.068], [3.121, 4.092, 7.485], [5.752, 1.233, 14.205], [0.771, 9.516, 9.587], [4.687, 1.854, 11.795], [8.508, 2.124, 5.063], [9.752, 7.399, 11.404], [9.2, 8.319, 5.68], [1.588, 8.338, 8.826], [8.0, 7.351, 5.074], [5.578, 1.044, 9.549], [5.835, 0.018, 8.321], [8.384, 6.887, 10.681], [1.862, 1.843, 8.58], [3.276, 1.653, 5.434], [4.47, 7.794, 8.843], [8.328, 2.167, 9.632], [3.195, 4.939, 8.855], [1.87, 3.146, 12.555], [2.132, 4.73, 12.367], [9.801, 2.506, 11.983], [1.078, 6.987, 9.547], [7.012, 6.582, 7.351], [0.726, 1.984, 12.662], [3.934, 6.487, 5.972], [3.126, 8.558, 9.302], [9.583, 1.3, 7.299], [5.411, 6.386, 5.278], [4.66, 1.943, 6.252], [0.157, 7.94, 5.03], [6.974, 6.236, 5.749], [9.306, 0.205, 10.918], [3.142, 1.962, 9.583], [8.647, 1.686, 11.149], [1.915, 0.639, 7.488], [9.534, 1.0, 5.696], [1.792, 3.168, 7.617], [2.84, 7.321, 5.113], [8.152, 7.243, 8.311], [7.395, 0.229, 7.914], [2.162, 9.77, 5.227], [4.149, 7.168, 7.414], [7.429, 4.682, 5.431], [3.195, 5.057, 6.197], [1.643, 8.293, 5.61], [5.853, 3.614, 13.456], [4.904, 6.578, 9.865], [9.048, 9.944, 5.428], [7.467, 2.858, 7.344], [7.469, 6.25, 11.849], [5.132, 3.727, 10.052], [5.916, 2.114, 12.818], [4.41, 3.12, 7.341], [1.981, 0.748, 5.843], [4.624, 2.167, 10.204], [0.608, 1.594, 9.542], [5.546, 8.984, 8.66], [1.88, 7.701, 12.036], [7.337, 3.072, 5.736], [9.196, 7.953, 7.283], [1.437, 8.235, 7.207], [0.776, 6.909, 11.156], [7.448, 5.863, 19.811], [0.532, 8.488, 20.343], [2.174, 0.56, 23.542], [0.422, 6.958, 23.966], [9.112, 2.868, 18.397], [2.178, 9.806, 21.958], [7.361, 8.517, 20.296], [5.675, 9.814, 21.954], [9.174, 0.561, 23.54], [5.675, 7.287, 22.155], [9.214, 9.498, 19.862], [5.674, 0.564, 23.538], [7.398, 3.372, 20.301], [2.396, 1.148, 19.109], [5.674, 2.037, 22.148], [7.159, 2.077, 18.696], [7.426, 8.4, 22.438], [7.425, 4.518, 23.911], [5.674, 5.813, 23.543], [0.426, 3.146, 22.44], [3.926, 4.517, 23.914], [0.412, 3.532, 20.289], [7.358, 7.132, 18.105], [0.559, 2.113, 18.805], [8.605, 5.448, 17.632], [3.918, 5.967, 20.303], [2.229, 3.737, 18.256], [0.047, 4.024, 15.943], [0.425, 4.516, 23.911], [9.175, 7.282, 22.145], [0.086, 0.493, 19.787], [7.428, 6.96, 23.965], [0.466, 1.338, 16.958], [7.426, 3.15, 22.437], [2.175, 7.279, 22.152], [5.323, 1.113, 19.312], [3.924, 8.398, 22.442], [9.072, 4.622, 19.683], [7.425, 9.768, 23.913], [0.423, 9.766, 23.908], [9.242, 8.035, 18.401], [2.175, 2.029, 22.15], [5.644, 3.536, 18.257], [3.954, 8.852, 20.353], [3.923, 6.959, 23.97], [5.552, 4.961, 19.852], [9.176, 2.032, 22.15], [5.635, 7.764, 13.814], [3.892, 3.467, 20.284], [2.229, 5.088, 19.879], [3.924, 3.15, 22.439], [5.707, 2.84, 15.585], [5.425, 6.354, 18.226], [2.115, 9.7, 19.724], [2.174, 5.81, 23.543], [5.674, 4.565, 21.956], [3.924, 1.709, 23.966], [3.926, 9.768, 23.915], [3.928, 2.372, 18.542], [7.424, 1.711, 23.963], [9.172, 9.81, 21.955], [1.106, 9.029, 17.925], [5.736, 9.717, 19.778], [9.176, 4.559, 21.954], [0.425, 1.707, 23.969], [2.357, 5.467, 13.813], [4.111, 7.763, 17.495], [0.416, 6.559, 16.585], [9.174, 5.812, 23.537], [2.377, 6.686, 18.351], [0.426, 8.396, 22.437], [2.177, 4.558, 21.958], [4.467, 4.401, 15.718], [1.982, 9.385, 14.544], [3.264, 7.847, 13.772], [9.555, 5.467, 16.127], [6.078, 8.858, 17.935], [2.315, 0.021, 16.28], [8.414, 10.464, 15.129], [7.529, 3.708, 15.41], [0.245, 5.92, 19.394], [3.472, 9.566, 18.126], [3.262, 6.904, 15.886], [0.533, 7.338, 18.218], [0.868, 5.334, 11.574], [4.335, 9.175, 15.805], [2.371, 4.869, 16.05], [6.901, 1.526, 16.774], [9.187, 1.977, 15.585], [7.145, 7.323, 16.093], [7.76, 0.323, 19.381], [6.873, 5.805, 13.961], [3.502, 5.087, 11.539], [3.872, 1.855, 16.566], [8.954, 5.96, 14.592], [6.543, 9.457, 15.414]]}, "structure_after_r2SCAN": {"cell_angstrom": [10.5, 10.5, 29.0], "elements": "O O O O Si O O Si O Si O Si O O O O O Si Si O O Si Si Si O Si O O O Si O O O Si Si O O O Si O Si O O Si O Si O O Si O O O O O Si O O O O O O Si O Si Si O O O Si O O Si O O Hf O O O O O Hf O Hf Hf O O O Hf Hf O Hf Hf O O Hf Hf O O O O O O O O O Hf O O Hf Hf O O O O O O O Hf O O O Hf Hf Hf O Hf Hf O O O Hf O O O Hf O O O Hf O Hf O Hf O O O Th Ge O Th O O O O O Ge O O Th O Th O O Th O O O Th", "tags": "111010101100111010101010011111110101000001110000000000011001110011110001112212122212112122222111111122121221212212112121112111222212211221112122111111111111111111111111", "positions_angstrom": [[0.771, 1.585, 14.222], [7.749, 8.089, 9.667], [1.215, 0.532, 11.792], [5.884, 2.443, 5.302], [0.373, 0.217, 10.43], [0.564, 1.267, 5.217], [7.258, 1.543, 12.01], [8.22, 1.629, 8.102], [8.722, 6.005, 9.267], [4.262, 5.082, 10.049], [4.979, 0.571, 7.068], [3.121, 4.092, 7.485], [5.594, 1.24, 14.112], [0.764, 9.483, 9.526], [4.614, 1.813, 11.732], [8.508, 2.124, 5.063], [9.729, 7.344, 11.371], [9.2, 8.319, 5.68], [1.59, 8.298, 8.808], [8.0, 7.351, 5.074], [5.59, 1.052, 9.533], [5.835, 0.018, 8.321], [8.352, 6.86, 10.654], [1.862, 1.843, 8.58], [3.276, 1.653, 5.434], [4.477, 7.785, 8.843], [8.367, 2.142, 9.651], [3.204, 4.942, 8.843], [1.852, 3.071, 12.373], [2.07, 4.664, 12.187], [9.734, 2.299, 12.18], [1.023, 6.94, 9.448], [7.012, 6.582, 7.351], [0.794, 1.862, 12.636], [3.934, 6.487, 5.972], [3.119, 8.513, 9.315], [9.583, 1.3, 7.299], [5.411, 6.386, 5.278], [4.66, 1.943, 6.252], [0.157, 7.94, 5.03], [6.974, 6.236, 5.749], [9.309, 0.124, 10.865], [3.142, 1.965, 9.556], [8.627, 1.572, 11.154], [1.915, 0.639, 7.488], [9.534, 1.0, 5.696], [1.792, 3.168, 7.617], [2.84, 7.321, 5.113], [8.152, 7.243, 8.311], [7.395, 0.229, 7.914], [2.162, 9.77, 5.227], [4.149, 7.168, 7.414], [7.429, 4.682, 5.431], [3.195, 5.057, 6.197], [1.643, 8.293, 5.61], [5.95, 3.562, 13.249], [4.937, 6.561, 9.843], [9.048, 9.944, 5.428], [7.467, 2.858, 7.344], [7.388, 6.225, 11.762], [5.164, 3.717, 10.008], [5.874, 2.05, 12.712], [4.41, 3.12, 7.341], [1.981, 0.748, 5.843], [4.621, 2.172, 10.154], [0.611, 1.584, 9.552], [5.533, 8.99, 8.668], [1.853, 7.592, 11.907], [7.337, 3.072, 5.736], [9.196, 7.953, 7.283], [1.437, 8.235, 7.207], [0.728, 6.831, 11.051], [7.313, 5.989, 19.518], [0.361, 8.63, 20.026], [2.037, 0.706, 23.224], [0.285, 7.104, 23.648], [8.962, 3.002, 18.145], [2.041, 9.952, 21.639], [7.237, 8.644, 19.991], [5.538, 9.96, 21.636], [9.036, 0.707, 23.222], [5.538, 7.433, 21.837], [9.068, 9.646, 19.554], [5.537, 0.71, 23.22], [7.206, 3.518, 19.991], [2.228, 1.288, 18.768], [5.537, 2.183, 21.83], [7.023, 2.205, 18.405], [7.289, 8.546, 22.12], [7.288, 4.664, 23.593], [5.537, 5.959, 23.225], [0.289, 3.292, 22.122], [3.789, 4.663, 23.596], [0.291, 3.69, 19.988], [7.224, 7.238, 17.821], [0.373, 2.218, 18.571], [8.524, 5.568, 17.363], [3.814, 6.073, 20.004], [2.183, 4.04, 18.016], [0.025, 4.065, 15.726], [0.288, 4.662, 23.593], [9.038, 7.428, 21.827], [-0.075, 0.65, 19.573], [7.291, 7.106, 23.647], [0.223, 1.402, 16.749], [7.288, 3.296, 22.119], [2.038, 7.425, 21.834], [5.174, 1.238, 18.964], [3.786, 8.544, 22.124], [8.943, 4.771, 19.364], [7.288, 9.914, 23.595], [0.286, 9.912, 23.59], [9.077, 8.177, 18.099], [2.038, 2.175, 21.832], [5.506, 3.631, 17.851], [3.847, 8.998, 20.007], [3.786, 7.105, 23.652], [5.435, 5.066, 19.528], [9.039, 2.178, 21.832], [5.509, 7.833, 13.631], [3.829, 3.558, 19.998], [2.046, 5.348, 19.622], [3.787, 3.296, 22.121], [5.669, 2.983, 15.402], [5.294, 6.464, 17.943], [1.986, 9.791, 19.362], [2.037, 5.956, 23.225], [5.537, 4.711, 21.638], [3.787, 1.855, 23.648], [3.789, 9.914, 23.597], [3.764, 2.513, 18.3], [7.287, 1.857, 23.645], [9.035, 9.956, 21.637], [0.835, 9.296, 17.6], [5.633, 9.864, 19.469], [9.039, 4.705, 21.636], [0.288, 1.853, 23.651], [2.208, 5.388, 13.639], [3.914, 7.871, 17.307], [0.407, 6.628, 16.437], [9.037, 5.958, 23.219], [2.176, 7.236, 18.443], [0.289, 8.542, 22.119], [2.04, 4.704, 21.64], [4.704, 4.715, 15.206], [1.701, 9.242, 14.414], [3.134, 7.778, 13.743], [9.59, 5.556, 15.916], [5.916, 8.964, 17.647], [2.031, 0.131, 15.936], [8.3, 10.566, 14.8], [7.513, 3.764, 15.265], [0.073, 6.089, 19.153], [3.279, 9.761, 17.755], [3.11, 6.753, 15.868], [0.372, 7.551, 17.981], [0.812, 5.226, 11.371], [4.126, 9.177, 15.511], [2.47, 4.56, 15.714], [6.826, 1.569, 16.517], [9.092, 2.037, 15.281], [7.062, 7.432, 15.819], [7.595, 0.461, 19.124], [6.777, 5.865, 13.893], [3.489, 5.032, 11.472], [3.532, 2.399, 16.218], [8.917, 6.002, 14.403], [6.382, 9.541, 15.142]]}, "run_times": ["melt and quench of 2 cells with the learned potential PET-MAD, 64 runs (168 atoms): 3,576 to 6,918 s each on 4 vCPUs (AMD EPYC, Intel Xeon).", "r²SCAN relaxation, 127 runs (168 atoms): 183 to 1,219 s each on 16 vCPUs (AMD EPYC, Intel Xeon).", "HSE06 single point, 4 runs (168 atoms): 518 to 1,259 s each on 16 vCPUs (AMD EPYC, Intel Xeon)."]}